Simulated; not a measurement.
{"property": "hyperfine couplings of a paramagnetic defect, as ESR and ENDOR would see them", "host": "wurtzite AlN", "formula": "AlN", "defect": "Ge on a site of Al next to Hf on a site of Al", "symbol": "Ge_Al–Hf_Al", "charge": 1, "spin_S": "1/2", "method": "Every coupling is calculated by DFT, and not measured, in the plane-wave PAW program VASP 6.6.1 (a patched build), with the tensors as in Szász, Hornos, Marsman and Gali (Phys. Rev. B 88, 075202). Each is under its method's name: the screened hybrid HSE06; DD-PBE0, an unscreened hybrid with a share of 1/ε∞ = 0.236 of exact exchange (with ε∞ from r²SCAN in our DFT code); the meta-GGA r²SCAN; or the GGA PBEsol. With less exact exchange a trapped carrier tends to spread further. The cell has 160 sites, on r²SCAN's lattice from our DFT code, with the Γ point alone, a cutoff of 400 eV and the PAW files Al_GW, Ge_d_GW, Hf_sv and N. The starting structure and the spin came from an earlier search over sites, shapes and spins, in r²SCAN and HSE06 in our DFT code. HSE06 relaxed it at that spin, aiming at forces under 0.05 eV/Å. Each method was then made self-consistent at that one structure and spin, from HSE06's orbitals. To show the one k-point's error, which is probably smaller in the hybrids, PBEsol was also run on a 2×2×2 Monkhorst–Pack mesh. The contact term includes VASP's perturbative term for the core's polarisation at N, which VASP finds with a GGA's potential in every method. It leaves out the frozen core's polarisation at Al, Ge and Hf. No quadrupole coupling is given for Hf, as the field gradient there depends too much on the PAW file or on spin–orbit coupling. The calculation is scalar-relativistic, with no spin–orbit coupling, and so has no g shift and no orbital term. It has no vibrations either. Nuclear spins, moments and abundances are from EasySpin's table, after Stone (IAEA INDC(NDS)-0658 and 0650).", "lab_check": "For nuclei other than transition-metal guests' own, the method passed its check against 73 measured couplings of 45 centres: HSE06's median error in a coupling's size was 7%, with 65 within 30%. DD-PBE0's was 7%, r²SCAN's 10% and PBEsol's 19%. HSE06's median error in 16 measured quadrupole couplings' sizes was 8%, and 58 of 71 centres had the point group of their source's model. Signs weren't checked, and many of the measured values were read from abstracts or from others' tables. Another 8 measured centres have no finished calculation.", "known_error": "In tests in HSE06 on a few centres, the largest coupling of the atom with the most spin changed by up to 7% in a cell twice as large (5 centres, in SiC, AlN, Si₃N₄ and HfO₂), by up to 3% with a higher cutoff and finer grids (9 centres), and by under 1% when relaxed further (10). In the first two of those tests, weaker couplings changed by up to 11% and 6%. All of those were at the Γ point. For five more centres in smaller cells of InGaZnO₄, In₂O₃ and ZnO, three of them at a mean-value point, the higher cutoff and finer grids changed none by over 4%. In narrower gaps the spin reaches further, and the errors are larger: for Se⁺ in Si, in PBEsol, 512 sites on a mesh changed the nearest Si's coupling by about 20%, and a weaker one by over a factor of two. Each PAW file was tested on a few small radicals or free ions, against all-electron X2C in PySCF in the same functional, with the coupling's operator by our own code. Each isotope below has VASP's error in a for the worst test with s-like spin, and for the worst with pure p or d spin, whose a comes from polarisation alone, where there was such a test. Those errors are percentages of the all-electron HSE06 value, and a positive one lies on the side away from zero. With p or d spin, much of r²SCAN's and PBEsol's difference from HSE06 in a is this error in the core's treatment, so b and the atoms' spins compare the functionals more fairly. The field gradients weren't tested in that way. Quadrupole couplings of B, Zn, Ga, Ge and In may be somewhat off. Searching 61 defects again, with three times the random moves, found a lower state at 7 of their 183 stable charges (4%).", "definitions": "Couplings are for H = S·A·I, with the state's whole spin S, and include the sign of the isotope's magnetic moment. The isotropic part a is the contact term. The axial part b is half of the dipolar principal value of largest size, so an axial tensor has a + 2b along its axis and a − b across it. At g = 2, 28.0 MHz splits a line by 1 mT. Vzz is the electric field gradient's principal value of largest size, and η is |Vxx − Vyy|/|Vzz|. In the methods other than HSE06, b and Vzz are from the principal values whose axes lie nearest to HSE06's. An atom's spin is the net spin, in electrons, of all the space that is nearer to it than to any other atom, so a vacancy's is shared among its neighbours. The parts by angular momentum are those within its PAW sphere, which misses much of a diffuse orbital and can take in some of a neighbour's. Places are in Å from the defect's middle. They and the axes are in the Cartesian frame of the primitive cell below. A small v is a vacancy.", "notes": ["In the search this charge was never the lowest, at any Fermi level in the gap, so it would be seen only out of equilibrium, as after light or irradiation.", "The quadrupole coupling of Al may be somewhat too small, through its PAW file."], "structure_in_HSE06": {"in_words": "One Ge lies on a 4-fold site of Al, with 4 N at 1.91 to 1.94 Å. One Hf lies on a 4-fold site of Al, with 4 N at 2.02 to 2.08 Å. Those two atoms are 2.89 Å apart.", "atoms_as_element_x_y_z_spin": ["Ge 0.70 -1.27 0.06 0.23", "Hf -0.70 1.27 -0.06 0.19", "N -0.75 -2.30 -0.64 0.10", "N 0.85 -1.35 1.97 0.08", "N 1.06 0.46 -0.75 0.12", "N 2.30 -2.19 -0.55 0.00", "N -2.42 0.40 -0.66 0.02", "N -0.72 1.37 2.00 0.03", "N -0.73 3.27 -0.61 0.03"]}, "spin_on_all_atoms_by_element": {"HSE06": {"Al": 0.14, "Ge": 0.23, "Hf": 0.19, "N": 0.44}, "DD-PBE0": {"Al": 0.14, "Ge": 0.23, "Hf": 0.19, "N": 0.44}, "r²SCAN": {"Al": 0.14, "Ge": 0.23, "Hf": 0.18, "N": 0.45}, "PBEsol": {"Al": 0.17, "Ge": 0.21, "Hf": 0.17, "N": 0.45}, "PBEsol on the mesh": {"Al": 0.15, "Ge": 0.22, "Hf": 0.18, "N": 0.45}}, "isotopes": {"⁷³Ge": {"I": "9/2", "γ/2π_MHz/T": -1.49, "Q_barn": -0.19, "natural_abundance_percent": 7.73, "tests_on_radicals": {"with s-like spin": {"all_electron_a_in_HSE06_MHz": -209, "VASP's_error_percent": {"HSE06": -3, "r²SCAN": -4, "PBEsol": 0}}, "with pure p spin": {"all_electron_a_in_HSE06_MHz": -60.2, "VASP's_error_percent": {"HSE06": -12, "r²SCAN": -18, "PBEsol": 1}}, "VASP's_error_in_b_in_HSE06_percent": -1}}, "¹⁷⁷Hf": {"I": "7/2", "γ/2π_MHz/T": 1.728, "Q_barn": 3.37, "natural_abundance_percent": 18.6, "tests_on_radicals": {"with pure d spin": "none", "with s-like spin": {"all_electron_a_in_HSE06_MHz": 511, "VASP's_error_percent": {"HSE06": 10, "r²SCAN": 10, "PBEsol": 12}}, "VASP's_error_in_b_in_HSE06_percent": -7}}, "¹⁴N": {"I": "1", "γ/2π_MHz/T": 3.078, "Q_barn": 0.02044, "natural_abundance_percent": 99.632, "tests_on_radicals": {"with s-like spin": {"all_electron_a_in_HSE06_MHz": 127, "VASP's_error_percent": {"HSE06": 2, "r²SCAN": 13, "PBEsol": 5}}, "with pure p spin": {"all_electron_a_in_HSE06_MHz": 26.2, "VASP's_error_percent": {"HSE06": 6, "r²SCAN": 67, "PBEsol": 22}}, "VASP's_error_in_b_in_HSE06_percent": 3}}, "²⁷Al": {"I": "5/2", "γ/2π_MHz/T": 11.103, "Q_barn": 0.1466, "natural_abundance_percent": 100.0, "tests_on_radicals": {"with s-like spin": {"all_electron_a_in_HSE06_MHz": 640, "VASP's_error_percent": {"HSE06": -1, "r²SCAN": -5, "PBEsol": 0}}, "with pure p spin": {"all_electron_a_in_HSE06_MHz": -118, "VASP's_error_percent": {"HSE06": 4, "r²SCAN": 11, "PBEsol": -4}}, "VASP's_error_in_b_in_HSE06_percent": 0}}}, "about_the_shells": "No symmetry was imposed on the runs. The approximate point group has those of the crystal's operations that keep the nearby atoms within 0.07 Å (0.2 Å in a flexible network, if its bonds match), and the main spins and their couplings within 15%, in HSE06 or on a mesh if one was run. Spins and tensors are averaged over it, since the supercell and its k-point often have less symmetry than the defect. Where they split like nuclei by more than that, the group found is too low. A shell is the nuclei of one element that lie about as far from the defect's middle and whose principal values match within about 5% of the largest, by symmetry or by chance. Its values are their mean, and its place, neighbours and axis are those of one of them. Only the defect's own atoms, those with the most spin and the most strongly coupled are given, and none that lies nearly as close to the defect's image in the next cell. The values are for one frozen structure, whose spin can be gathered on fewer atoms than ESR finds. A real centre that hops or tunnels between like distortions shows their average, and one on another of the host's sites may differ.", "approximate_point_group": "C1", "shells": [{"nucleus": "⁷³Ge", "count": 1, "role": "the defect's own and the one with the most spin in HSE06", "place_Å": "0.70 -1.27 0.06", "neighbours": "4 N at 1.91 to 1.94 Å", "spin_on_each_atom": {"HSE06": 0.229, "DD-PBE0": 0.228, "r²SCAN": 0.226, "PBEsol": 0.213, "PBEsol on the mesh": 0.22}, "spin_in_its_sphere_in_HSE06": {"s": 0.033, "p": 0.052, "d": 0.025}, "isotropic_a_MHz": {"HSE06": -119, "DD-PBE0": -119, "r²SCAN": -133, "PBEsol": -154, "PBEsol on the mesh": -152}, "axial_b_MHz": {"HSE06": -9.15, "DD-PBE0": -9.11, "r²SCAN": -9.13, "PBEsol": -7.58, "PBEsol on the mesh": -8.02}, "principal_values_in_HSE06_MHz": [-137, -110, -110], "axis_of_b_in_HSE06": "0.76 -0.59 -0.26", "quadrupole_coupling_eQVzz/h_MHz": {"HSE06": 19.8, "DD-PBE0": 19.7, "r²SCAN": 19.9, "PBEsol": 16.0, "PBEsol on the mesh": 17.6}, "η_in_HSE06": 0.41}, {"nucleus": "¹⁷⁷Hf", "count": 1, "role": "the defect's own", "place_Å": "-0.70 1.27 -0.06", "from_the_nearest_atom_with_the_most_spin_Å": 2.89, "neighbours": "4 N at 2.02 to 2.08 Å", "spin_on_each_atom": {"HSE06": 0.191, "DD-PBE0": 0.19, "r²SCAN": 0.183, "PBEsol": 0.167, "PBEsol on the mesh": 0.176}, "spin_in_its_sphere_in_HSE06": {"s": 0.002, "p": 0.011, "d": 0.093}, "isotropic_a_MHz": {"HSE06": 54.9, "DD-PBE0": 54.4, "r²SCAN": 55.6, "PBEsol": 53.9, "PBEsol on the mesh": 45.0}, "axial_b_MHz": {"HSE06": 18.6, "DD-PBE0": 18.7, "r²SCAN": 17.9, "PBEsol": 16.7, "PBEsol on the mesh": 18.0}, "principal_values_in_HSE06_MHz": [92.1, 37.3, 35.2], "axis_of_b_in_HSE06": "-0.07 0.97 -0.25"}, {"nucleus": "¹⁴N", "count": 1, "place_Å": "-0.75 -2.30 -0.64", "from_the_nearest_atom_with_the_most_spin_Å": 1.91, "neighbours": "3 Al at 1.89 to 1.92 Å and 1 Ge at 1.91 Å", "spin_on_each_atom": {"HSE06": 0.102, "DD-PBE0": 0.102, "r²SCAN": 0.107, "PBEsol": 0.101, "PBEsol on the mesh": 0.101}, "spin_in_its_sphere_in_HSE06": {"s": 0.015, "p": 0.058}, "isotropic_a_MHz": {"HSE06": 45.7, "DD-PBE0": 45.8, "r²SCAN": 50.2, "PBEsol": 47.6, "PBEsol on the mesh": 44.1}, "core's_part_of_a_in_HSE06_MHz": -3.79, "axial_b_MHz": {"HSE06": 4.59, "DD-PBE0": 4.61, "r²SCAN": 4.89, "PBEsol": 4.36, "PBEsol on the mesh": 4.44}, "principal_values_in_HSE06_MHz": [54.8, 41.1, 41.0], "axis_of_b_in_HSE06": "0.31 0.83 0.45", "quadrupole_coupling_eQVzz/h_MHz": {"HSE06": 1.78, "DD-PBE0": 1.78, "r²SCAN": 1.77, "PBEsol": 1.69, "PBEsol on the mesh": 1.7}, "η_in_HSE06": 0.18}, {"nucleus": "¹⁴N", "count": 1, "place_Å": "1.06 0.46 -0.75", "from_the_nearest_atom_with_the_most_spin_Å": 1.94, "neighbours": "2 Al at 1.87 to 1.88 Å, 1 Ge at 1.94 Å and 1 Hf at 2.05 Å", "spin_on_each_atom": {"HSE06": 0.116, "DD-PBE0": 0.116, "r²SCAN": 0.118, "PBEsol": 0.11, "PBEsol on the mesh": 0.112}, "spin_in_its_sphere_in_HSE06": {"s": 0.012, "p": 0.066}, "isotropic_a_MHz": {"HSE06": 35.2, "DD-PBE0": 35.3, "r²SCAN": 39.3, "PBEsol": 35.8, "PBEsol on the mesh": 32.3}, "core's_part_of_a_in_HSE06_MHz": -4.75, "axial_b_MHz": {"HSE06": 5.45, "DD-PBE0": 5.46, "r²SCAN": 5.6, "PBEsol": 4.93, "PBEsol on the mesh": 5.08}, "principal_values_in_HSE06_MHz": [46.1, 30.0, 29.6], "axis_of_b_in_HSE06": "0.35 0.80 -0.49", "quadrupole_coupling_eQVzz/h_MHz": {"HSE06": 1.72, "DD-PBE0": 1.72, "r²SCAN": 1.71, "PBEsol": 1.71, "PBEsol on the mesh": 1.68}, "η_in_HSE06": 0.96}, {"nucleus": "¹⁴N", "count": 1, "place_Å": "0.85 -1.35 1.97", "from_the_nearest_atom_with_the_most_spin_Å": 1.92, "neighbours": "3 Al at 1.89 to 1.91 Å and 1 Ge at 1.92 Å", "spin_on_each_atom": {"HSE06": 0.083, "DD-PBE0": 0.083, "r²SCAN": 0.086, "PBEsol": 0.084, "PBEsol on the mesh": 0.085}, "spin_in_its_sphere_in_HSE06": {"s": 0.012, "p": 0.043}, "isotropic_a_MHz": {"HSE06": 37.6, "DD-PBE0": 37.7, "r²SCAN": 40.9, "PBEsol": 41.0, "PBEsol on the mesh": 36.9}, "core's_part_of_a_in_HSE06_MHz": -2.71, "axial_b_MHz": {"HSE06": 3.43, "DD-PBE0": 3.45, "r²SCAN": 3.65, "PBEsol": 3.33, "PBEsol on the mesh": 3.49}, "principal_values_in_HSE06_MHz": [44.4, 34.2, 34.1], "axis_of_b_in_HSE06": "0.37 -0.35 0.86", "quadrupole_coupling_eQVzz/h_MHz": {"HSE06": 1.76, "DD-PBE0": 1.76, "r²SCAN": 1.76, "PBEsol": 1.7, "PBEsol on the mesh": 1.65}, "η_in_HSE06": 0.24}, {"nucleus": "²⁷Al", "count": 1, "place_Å": "2.41 -2.25 2.52", "from_the_nearest_atom_with_the_most_spin_Å": 3.16, "neighbours": "4 N at 1.88 to 1.89 Å", "spin_on_each_atom": {"HSE06": 0.012, "DD-PBE0": 0.012, "r²SCAN": 0.012, "PBEsol": 0.014, "PBEsol on the mesh": 0.013}, "spin_in_its_sphere_in_HSE06": {"s": 0.003, "p": 0.004, "d": 0.001}, "isotropic_a_MHz": {"PBEsol": 32.7, "PBEsol on the mesh": 25.1}, "axial_b_MHz": {"HSE06": 1.96, "DD-PBE0": 1.96, "r²SCAN": 2.02, "PBEsol": 1.9, "PBEsol on the mesh": 2.03}, "principal_values_in_HSE06_MHz": [32.4, 26.6, 26.5], "axis_of_b_in_HSE06": "0.89 -0.45 0.00", "quadrupole_coupling_eQVzz/h_MHz": {"HSE06": 2.02, "DD-PBE0": 2.02, "r²SCAN": 1.96, "PBEsol": 1.98, "PBEsol on the mesh": 1.9}, "η_in_HSE06": 0.59}, {"nucleus": "²⁷Al", "count": 1, "place_Å": "-0.74 -4.07 0.00", "from_the_nearest_atom_with_the_most_spin_Å": 3.15, "neighbours": "4 N at 1.87 to 1.90 Å", "spin_on_each_atom": {"HSE06": 0.01, "DD-PBE0": 0.01, "r²SCAN": 0.01, "PBEsol": 0.011, "PBEsol on the mesh": 0.011}, "spin_in_its_sphere_in_HSE06": {"s": 0.002, "p": 0.003, "d": 0.002}, "isotropic_a_MHz": {"HSE06": 18.4, "DD-PBE0": 18.6, "r²SCAN": 19.5, "PBEsol": 22.4, "PBEsol on the mesh": 19.2}, "axial_b_MHz": {"HSE06": 1.47, "DD-PBE0": 1.47, "r²SCAN": 1.54, "PBEsol": 1.41, "PBEsol on the mesh": 1.51}, "principal_values_in_HSE06_MHz": [21.3, 17.1, 16.7], "axis_of_b_in_HSE06": "-0.14 0.71 -0.69", "quadrupole_coupling_eQVzz/h_MHz": {"HSE06": -2.8, "DD-PBE0": -2.8, "r²SCAN": -2.72, "PBEsol": -2.76, "PBEsol on the mesh": -2.59}, "η_in_HSE06": 0.32}, {"nucleus": "²⁷Al", "count": 1, "place_Å": "-0.73 3.20 2.53", "from_the_nearest_atom_with_the_most_spin_Å": 5.3, "neighbours": "4 N at 1.88 to 1.90 Å", "spin_on_each_atom": {"HSE06": 0.005, "DD-PBE0": 0.005, "r²SCAN": 0.005, "PBEsol": 0.006, "PBEsol on the mesh": 0.005}, "spin_in_its_sphere_in_HSE06": {"s": 0.002, "p": 0.002}, "isotropic_a_MHz": {"HSE06": 17.3, "DD-PBE0": 17.4, "r²SCAN": 17.8, "PBEsol": 21.1, "PBEsol on the mesh": 17.7}, "axial_b_MHz": {"HSE06": 0.94, "DD-PBE0": 0.95, "r²SCAN": 0.95, "PBEsol": 0.88, "PBEsol on the mesh": 0.98}, "principal_values_in_HSE06_MHz": [19.2, 16.4, 16.3], "axis_of_b_in_HSE06": "0.05 0.98 0.21", "quadrupole_coupling_eQVzz/h_MHz": {"HSE06": 2.52, "DD-PBE0": 2.53, "r²SCAN": 2.46, "PBEsol": 2.6, "PBEsol on the mesh": 2.49}, "η_in_HSE06": 0.21}], "agreement_between_methods": {"about": "Each is against HSE06. The overlap is 1 − Σ|s − s′|/Σ(|s| + |s′|) over all atoms, and is 1 where their spins are the same. The counts and the mean are over the shells above that have a principal value of 5 MHz or more in HSE06, and the mean is of the changes' sizes, in the principal value whose axis lies nearest to that of HSE06's largest. DD-PBE0 has nearly HSE06's share of exact exchange in this host, so their agreement is little test.", "DD-PBE0": {"overlap_of_the_atoms'_spins": 1.0, "shells_with_the_same_sign_of_a": "8 of 8", "same_strongest_shell": true, "mean_change_in_the_largest_principal_value_percent": 0}, "r²SCAN": {"overlap_of_the_atoms'_spins": 0.98, "shells_with_the_same_sign_of_a": "8 of 8", "same_strongest_shell": true, "mean_change_in_the_largest_principal_value_percent": 6}, "PBEsol": {"overlap_of_the_atoms'_spins": 0.94, "shells_with_the_same_sign_of_a": "8 of 8", "same_strongest_shell": true, "mean_change_in_the_largest_principal_value_percent": 11}}, "host_crystal": {"space_group": "P6_3mc", "primitive_cell_Å": ["3.1071 0.0000 0.0000", "-1.5536 2.6908 0.0000", "0.0000 0.0000 4.9789"], "supercell_matrix": [[-4, 0, 0], [1, -2, 2], [2, 5, 0]], "nearest_image_Å": 12.4}, "run_times": ["a rough start in PBEsol or PBEsol+U, an HSE06 relaxation, and the couplings in HSE06 and then in the three other methods, and in PBEsol on a mesh, in VASP (160 atoms): 2,986 s on 16 vCPUs (Intel Xeon)."]}